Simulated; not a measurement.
{"formula": "MoPd6In", "space_group": "P4/mmm", "property": "plasma frequency and Fermi velocity", "method": {"name": "r²SCAN", "program": "The DFT code and BoltzTraP2 26.3.1", "known_error": "In our tests on 28 metals, its plasma frequencies missed the measured ones by 13% in the median and were mostly too high, most of all in the magnets Fe and FeSn, at 1.7 and 2.6 times the measured."}, "notes": ["BoltzTraP2 interpolated the bands from 225 irreducible k-points. The sums over the Fermi surface are at 300 K, without spin–orbit coupling. The plasma frequency is Drude's, unscreened. All electrons are taken to have one mean free path λ, which isn't calculated. Correlations that make electrons heavier are left out.", "These are the figures of the magnetic order that is given, and can change much with that order.", "The remaining notes are on the crystal's structure and ground state.", "r²SCAN can give a metal moments that are too large, or that the real one lacks, and can choose the wrong order."], "values": {"plasma_frequency_eV": 2.75, "rms_fermi_velocity_1e5_m_per_s": 3.21, "resistivity_times_mean_free_path_1e-16_ohm_m2": 23.0, "lowest_plasma_frequency_eV": 1.96, "highest_plasma_frequency_eV": 3.07, "resistivity_times_mean_free_path_along_best_axis_1e-16_ohm_m2": 18.2, "resistivity_times_mean_free_path_along_worst_axis_1e-16_ohm_m2": 48.4}, "structure": {"cell": {"a": 3.946, "c": 7.931}, "sites": [["Mo", "1a", 0, 0, 0], ["Pd", "1c", 0.5, 0.5, 0], ["Pd", "1d", 0.5, 0.5, 0.5], ["Pd", "4i", 0, 0.5, 0.2386], ["In", "1b", 0, 0, 0.5]], "relaxed_in": "r²SCAN", "starting_structure": "a calculated one from the Alexandria database"}, "ground_state": {"method": "r²SCAN", "program": "dft", "energy_above_hull_meV_per_atom": 28, "magnetic_order": "antiferromagnetic"}, "notes_on_the_results": {"notes": ["The plasma frequency is 3.07 eV in the ab plane and 1.96 along c, with a root mean square of 2.75. On their own k-mesh, these sums have 0.43 states per eV and atom at the Fermi level.", "The resistivity times λ is 18.2 × 10⁻¹⁶ Ω m² in the ab plane and 48.4 along c, with a harmonic mean of 23.0."]}, "run_times": {"this_property": ["r²SCAN single point with band energies, 7 runs (16 atoms, 392 k-points, spin-polarised): from 27 s (bands at 44 k-points) to 71 s (bands at 225 k-points) on 16 vCPUs (AMD EPYC), summing to 5.9 min.", "BoltzTraP2, band interpolation and Boltzmann transport, 3 runs (16 atoms, 30 bands): from 4 s (44 irreducible k-points) to 5 s (225 irreducible k-points) on 4 vCPUs (Intel Xeon), summing to 14 s.", "Together these used 95 vCPU-minutes."]}}